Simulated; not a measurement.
{"formula": "Cu2ZnF8", "space_group": "P2_1/c", "property": "band gap under pressure", "method": {"name": "r²SCAN, from cells of slightly less and more volume with the shape and atoms relaxed, at 0 K", "program": "dft", "known_error": "In our tests of r²SCAN on nine mostly stiff crystals without moments, the gap's dE/d ln V was on average 1.0 eV from the measured one and its dE/dP 7 meV per GPa, though a soft crystal's error per GPa can be many times that."}, "notes": ["The remaining notes are on the crystal's structure and ground state.", "In our tests on oxides and fluorides of Cu or Ag that is beyond divalent, the gap in r²SCAN was typically 45 to 65% narrower than HSE06's, which may itself be too wide."], "structure": {"cell": {"a": 5.303, "b": 4.926, "c": 10.636, "beta": 108.76}, "sites": [["Cu", "4e", 0.3719, 0.2404, 0.3148], ["Zn", "2a", 0, 0, 0], ["F", "4e", 0.0859, 0.2029, 0.1736], ["F", "4e", 0.1715, 0.2224, 0.4193], ["F", "4e", 0.3413, 0.7154, 0.5452], ["F", "4e", 0.4293, 0.7493, 0.2884]], "relaxed_in": "r²SCAN", "starting_structure": "a guess, made by putting other elements into another crystal's structure, and relaxing or resizing it with learned potentials"}, "values": {"gap_slope_with_pressure_meV_per_GPa": -58.3, "gap_slope_with_log_volume_eV": 2.36, "least_direct_gap_slope_with_log_volume_eV": 2.39, "hydrostatic_bulk_modulus_GPa": 40.4}, "ground_state": {"method": "r²SCAN", "program": "dft", "energy_above_hull_meV_per_atom": 94, "band_gap_eV": 0.96, "magnetic_order": "none"}, "notes_on_the_results": {"notes": ["With 2% less and more volume (steps of 0.02 in ln V), and the shape and atoms relaxed, the pressure changes by +0.88 and −0.74 GPa, which is a bulk modulus of 40.4 GPa. Each 1% of volume changes a by 0.22%, b by 0.65% and c by 0.18%, and the angles too.", "The r²SCAN gap changes by −49 meV when squeezed and by +45 meV when stretched, so dE/d ln V is 2.36 eV and dE/dP is −58.3 meV per GPa.", "The least direct gap changes by −49 meV when squeezed and by +47 meV when stretched, so its dE/d ln V is 2.39 eV and its dE/dP is −59.2 meV per GPa."]}, "run_times": {"this_property": ["r²SCAN relaxation in a fixed cell, 9 runs (22 atoms, 144 k-points): from 12 s (1 step) to 23 s (4 steps) on 16 vCPUs (AMD EPYC), summing to 2.7 min.", "r²SCAN single point with band energies, 3 runs (22 atoms, bands at 61 k-points): from 12 s (105 k-points) to 12 s (40 k-points) on 16 vCPUs (AMD EPYC), summing to 36 s.", "Together these used 53 vCPU-minutes."]}}